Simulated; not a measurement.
{"title": "A matched pair for the selective deposition of Ru: RuO₄, with OctSH as the inhibitor, on TiN(100) and on Si₃N₄", "precursor": "RuO₄ [ruthenium tetroxide]", "inhibitor": "OctSH [1-octanethiol]", "co-reactant": "H₂ [hydrogen]", "series": ["Selective deposition: RuO₄ [ruthenium tetroxide], after each inhibitor, on two surfaces. The first is bare TiN(100), and the second is amorphous Si₃N₄ with 4.3 NH₂ and 4.3 NH per nm²"], "method": "Plane-wave PAW DFT, on periodic slabs. Learned potentials quenched any glass and proposed the poses and paths, and r²SCAN+rVV10 refined the lowest, so it gives the structures, bond lengths and charges. The other functionals' energies are single points on those structures, with hybrids only where the slab has a gap. A lower pose or path may exist, and only a few sorts of first reaction were searched. On a layer those were up to three sorts at what is left of the surface, and one attack on the inhibitor.", "known_errors": "Such calculations failed our test of whether they predict a measured selectivity. A kinetic rule, which we fixed beforehand, turned their energies into a call of growth on one surface, on the other, or with no selectivity. It was right for 22 of 50 published cases (44%), where always saying “no selectivity” is right for 25. Of the 25 selective cases it got 6 and had 3 backwards, and it called 9 of the other 25 selective. Where all the functionals agreed it was right for 19 of 38. On 24 further cases it got 11, as does that same guess. This tests the slabs, the energies and that rule together, and says nothing of any one energy's accuracy. The simpler comparisons of rates that are given here weren't tested themselves, and neither they nor the methods' agreement should be read as a forecast of whether or where a film grows. Each surface is one small, ideal patch, which is taken to stay as it is. A rate is that of the most reactive site that was found, however scarce, so a face with few such sites can seem as reactive as one with many. Steps, grain boundaries, dirt, later reactions, the precursor's decomposition in the gas and the growth of nuclei are left out, so a ratio of first steps' rates isn't a film's selectivity. This method's transition states missed our check against measurements: r²SCAN+rVV10 put 18 of 19, mostly of small molecules on silicon and metals, lower against the gas than experiments do, and was off by 0.38 eV on average (76% of their mean size, or 3.7 decades in a rate at 250 °C), and rev-vdW-DF2 by 0.30 eV (59%). A second check judged r²SCAN+rVV10's mean errors by pass marks that we fixed beforehand. Its measurements are mostly of small molecules, and its desorptions mostly of weakly bound ones, near 200 K. The 55 free-energy barriers to desorption from metals were 22% off, mostly too high, which passes, but is no better than guessing one value for all (rev-vdW-DF2 was 30% off, mostly too low, and misses). Without Au and Ag r²SCAN+rVV10's error is 32%, which would miss. The 31 on bare oxides and graphite were 18% off, which passes (rev-vdW-DF2 was 29% off, and misses). The 20 prefactors of desorption were 1.5 decades off, mostly too high, which only just passes, but is no better than guessing one value for all. The 16 free-energy barriers to a first reaction on metals were 26% off, mostly too low, which misses (rev-vdW-DF2 was 26% off, mostly too low, and misses). The 14 free-energy barriers to a layer's decomposition on metals were 51% off, mostly too high, which misses, and is no better than guessing one value for all (rev-vdW-DF2 was 50% off, and misses). The worst was four times too high, in a perfect layer that left its fragments no free site, and 3 more layers gave no value. The 10 chances that a precursor reacts at a collision were 4.2 decades off, too high in 8, which misses, and is no better than guessing one value for all (rev-vdW-DF2 was 4.0 decades off, too high in 8, and misses). About half of those references are our estimates from the dose that saturates a face, whereas the calculation is for its best site. The 12 chances that H₂ or CH₄ reacts at a collision with a metal were 1.6 decades off, too high in 12, which passes (rev-vdW-DF2 was 1.0 decades off, too high in 10, and passes). The 43 full layers' densities were 27% off, which misses. On metals the outcome was right for 42 of 43 molecules that react on heating, and 18 of 27 that leave whole, which misses. Another 5 of its slowest cases hadn't ended. No rate was checked for a precursor of Mo, Ru or Hf, on a native oxide, or for any precursor on a layer. The Si₃N₄ slab isn't in its lowest form. The values here count from the slab as it was prepared, unless they say otherwise.", "definitions": "Energies are electronic ones, in eV, with no zero-point term. A binding energy, a top and a reaction energy count from the surface and the molecule apart, and are negative where they lie lower. A reaction's top is its highest saddle, or what stands in for one, and its products may lie higher still. Its barrier is that top above the whole molecule's bound state, as it's given. No barrier was searched between that state and the gas or a path's start, so the desorption barrier is taken as the binding's size. A reaction's values are those of the site where its path was followed, and its product may lie lower at another. A table of the fastest reaction's rates takes each method's own fastest at each temperature. But on a layer each reaction's way in from the gas was followed too, and gives the top where it's the harder step. A layer's loss counts from the intact layer, with any co-reactant apart. It's that of one of the better-held molecules, so a weaker one may go sooner, and the last ones later. A method that has no value for it is given r²SCAN+rVV10's in the fates. Those and the uptakes are a freshly dosed layer's, before any co-reactant. A star marks what is bound to the surface, and ·H a molecule or ligand that has taken up a hydrogen.", "rates": {"about": "Rates are by transition-state theory, from each named method's energies on r²SCAN+rVV10's structures, with a value for each temperature. The spread is the range of the methods' logarithms. rev-vdW-DF2 and optB88-vdW are close kin, so their agreement shows little. Gases are ideal, with their translation, rigid rotation, symmetry number and spin. Calculated vibrations are r²SCAN+rVV10's harmonic ones, of the whole molecule and of the surface's light atoms that it engages. A small imaginary one counts as real, and any under 50 cm⁻¹ is raised to that. Vibrations from the clean face are r²SCAN+rVV10's harmonic ones for the same sort of state without the inhibitor, so they leave out any entropy that crowding takes. Estimated vibrations come from a rule of ours, which turns a gas's rigid motions into soft vibrations and is fitted to calculated ones, so their prefactors are only typical ones. On 919 calculated states, most of them outside that fit, it misses the free energy's thermal part by 12% on average (about 13-fold in a rate at 280 °C), and by far more with bulky ligands, so it's shifted to match a like calculated state where there is one. Every site is taken to cover 0.2 nm², to match the calculated one, to ignore its neighbours and to trap each molecule that strikes it while it's empty. Desorption follows from that by detailed balance. “At once” marks a constant over kT/h, about 10¹³ s⁻¹, where this theory fails and no spread is given. A reaction's rate is how fast an unreacted site is converted for good, if that were its only reaction. A product can fall back until its by-product leaves, or until a further step uses it up, which is assumed to take a second. Only the time that a site spends unreacted is counted, so a rate can exceed that step's. A layer's group that leaves as a molecule counts as lost only once it's in the gas. An H atom that splits off an arriving molecule on a metal is assumed not to return. The rate includes the wait for a molecule, so it can't exceed the collisions, and methods that all reach that limit may still differ on the barrier. Tunnelling, other conformers and a weakly bound molecule's free gliding are left out, so the spread isn't the whole error. These are single steps on an ideal face, and not rates of growth.", "celsius": [150, 250, 350], "pressures_Pa": {"precursor": 10, "inhibitor": 100, "co-reactant": 100}}, "surfaces": {"TiN(100)": {"is": "bare TiN(100)", "work_function_eV": {"r²SCAN+rVV10": 2.79}}, "Si₃N₄": {"is": "amorphous Si₃N₄ with 4.3 NH₂ and 4.3 NH per nm²", "note": "This is one patch of 1.2 nm² of one glass, whose sites differ from each other and from other patches'. Its top has tetrahedra that share an edge, which may be unusually reactive.", "slab's_band_edges_from_the_vacuum_eV": {"r²SCAN+rVV10": {"highest_filled": -4.53, "lowest_empty": -0.76}, "HSE06-D3(BJ)": {"highest_filled": -5.15, "lowest_empty": -0.75}}}}, "precursor_on_the_clean_surfaces": {"TiN(100)": {"cell": "1.16 nm², 104 atoms before the gas, 3×3 k-points and 540 eV", "doubts": ["Some of these results are doubtful; see the notes after them."], "whole_molecule": {"held_by": "4 bonds between its O and the face's Ti and 1 bond between its Ru and the face's N", "shortest_distances_Å": {"its O to the face's Ti": 1.73, "its Ru to the face's N": 1.98}, "its_most_stretched_bond": "Ru–O, by 22%", "bader_charge_of_the_bound_molecule_e": -2.63, "binding_energy_eV": {"r²SCAN+rVV10": -8.75, "rev-vdW-DF2": -7.29, "optB88-vdW": -7.72, "spread": "1.46 eV (17%)"}, "vibrations": "calculated", "desorption": {"log10_rate_constant_per_second": {"r²SCAN+rVV10": [-85.8, -66.1, -52.7], "rev-vdW-DF2": [-68.4, -51.9, -40.8], "optB88-vdW": [-73.5, -56.1, -44.3], "spread": [17.4, 14.2, 11.9]}}}, "fastest_reaction_by_r²SCAN+rVV10_at_250_C": {"equation": "RuO₄ → RuO₂* + O* + O*, in which further bonds part too", "doubts": ["Some of these results are doubtful; see the notes after them."], "sort": "scission of its Ru–O bond", "lengths_at_its_top_Å": {"Ru–O, parting": 2.93}, "bader_charge_of_the_gas's_atoms_at_its_end_e": -3.13, "reaction_energy_eV": {"r²SCAN+rVV10": -7.85, "rev-vdW-DF2": -6.43, "optB88-vdW": -6.95, "spread": "1.42 eV (18%)"}, "vibrations": "calculated", "notes_on_the_results": {"doubts": ["By r²SCAN+rVV10 at 250 °C its product mostly falls back, so its rate rests on the assumed further step, and would be higher if that is quicker.", "One of its bonds parts where no saddle was located, so its saddle is that of another stage.", "Bonds other than its own changed too, and the energies include that."]}}, "notes_on_the_results": {"doubts": ["The bound molecule has a bond far longer than in the gas (Ru–O, by 22%), so it's only loosely called whole."]}}, "Si₃N₄": {"cell": "1.16 nm², 105 atoms before the gas, 1×1 k-points and 540 eV", "doubts": ["Some of these results are doubtful; see the notes after them."], "whole_molecule": {"held_by": "2 bonds between its O and the face's Si and 2 bonds between its Ru and the face's N", "shortest_distances_Å": {"its O to the face's Si": 1.71, "its Ru to the face's N": 2.25}, "its_most_stretched_bond": "Ru–O, by 12%", "bader_charge_of_the_bound_molecule_e": -1.37, "binding_energy_eV": {"r²SCAN+rVV10": -1.02, "rev-vdW-DF2": -0.7, "optB88-vdW": -0.89, "HSE06-D3(BJ)": -0.78, "spread": "0.32 eV (31%)"}, "vibrations": "calculated", "desorption": {"log10_rate_constant_per_second": {"r²SCAN+rVV10": [6.9, 9.0, 10.4], "rev-vdW-DF2": [10.8, 12.2, 13.1], "optB88-vdW": [8.5, 10.3, 11.5], "HSE06-D3(BJ)": [9.8, 11.4, 12.4], "spread": [3.9, 3.2, 2.7]}}}, "fastest_reaction_by_r²SCAN+rVV10_at_250_C": {"equation": "RuO₄ → RuO₄*, with new covalent bonds", "doubts": ["Some of these results are doubtful; see the notes after them."], "sort": "a reaction in which the face's Si–N bond parts", "lengths_at_its_top_Å": {"Si–N, parting": 2.58, "O–N, forming": 2.94, "O–Si, forming": 3.66}, "bader_charge_of_the_gas's_atoms_at_its_end_e": -1.26, "reaction_energy_eV": {"r²SCAN+rVV10": -1.44, "rev-vdW-DF2": -0.91, "optB88-vdW": -1.12, "HSE06-D3(BJ)": -1.99, "spread": "1.08 eV (75%)"}, "vibrations": "calculated and estimated", "notes_on_the_results": {"doubts": ["Its top has no imaginary vibration among the atoms that were moved, so it's very flat, or needs more of the face to move.", "Its reaction energy is that of a lower form of the product, to which no way was calculated."]}}, "other_reactions": [{"equation": "N–H* + RuO₄ → N–RuO₃(OH)*", "doubts": ["Some of these results are doubtful; see the notes after them."], "r²SCAN+rVV10": {"reaction_energy_eV": -0.33}, "notes_on_the_results": {"doubts": ["At 250 °C its product mostly falls back.", "The total spin changes on its way, and that crossing wasn't calculated.", "A path with a saddle 0.94 eV lower was passed over, for its poorer product or its other stages."]}}], "notes_on_the_results": {"doubts": ["In r²SCAN+rVV10 both the bound molecule and the face have gained spin, so an electron has probably moved between them, and the binding includes that.", "D3's coefficients for Ru switch near these structures, by a step of about 0.11 eV for each such atom, so HSE06-D3(BJ)'s values are less sure.", "The program warned of the electronic state or energy of the bound molecule (changed order)."]}}}, "inhibitor_on_the_clean_surfaces": {"TiN(100)": {"cell": "1.78 nm², 160 atoms before the gas, 3×3 k-points and 510 eV", "whole_molecule": {"held_by": "1 bond between its S and the face's Ti", "shortest_distances_Å": {"its S to the face's Ti": 2.69}, "bader_charge_of_the_bound_molecule_e": -0.07, "binding_energy_eV": {"r²SCAN+rVV10": -1.51, "rev-vdW-DF2": -1.31, "optB88-vdW": -1.56, "spread": "0.25 eV (17%)"}, "vibrations": "calculated", "desorption": {"log10_prefactor_per_second_at_250_C": 19.5, "log10_rate_constant_per_second": {"r²SCAN+rVV10": [2.2, 5.5, 7.8], "rev-vdW-DF2": [4.6, 7.5, 9.4], "optB88-vdW": [1.6, 5.1, 7.4], "spread": [3.0, 2.4, 2.0]}}}, "fastest_reaction_by_r²SCAN+rVV10_at_250_C": {"equation": "OctSH → C₈H₁₇S* + H*, by S–H scission, with the H going to the face's N", "doubts": ["Some of these results are doubtful; see the notes after them."], "sort": "scission of its S–H bond at the face's N", "lengths_at_its_top_Å": {"S–H, parting": 1.57, "H–N, forming": 1.45}, "bader_charge_of_the_gas's_atoms_at_its_end_e": -0.32, "vibrations": "calculated", "log10_prefactor_per_second_at_250_C": 12.7, "notes_on_the_results": {"doubts": ["By r²SCAN+rVV10 at 250 °C its H could return within a second, so its rate holds only if that H is carried off."]}}, "other_reactions": [{"equation": "OctSH → C₈H₁₇S* + H*, by S–H scission, on the face's metal atoms", "doubts": ["Some of these results are doubtful; see the notes after them."], "notes_on_the_results": {"doubts": ["On its path the molecule comes near its periodic image, so the values include that contact.", "Its reaction energy is that of a lower form of the product, to which no way was calculated."]}}]}, "Si₃N₄": {"cell": "2.33 nm², 210 atoms before the gas, 1×1 k-points and 510 eV", "whole_molecule": {"held_by": "1 hydrogen bond between its H and the face's N and 1 hydrogen bond between its S and the face's H", "shortest_distances_Å": {"its H to the face's N": 2.0, "its S to the face's H": 2.45}, "bader_charge_of_the_bound_molecule_e": -0.05, "binding_energy_eV": {"r²SCAN+rVV10": -1.03, "rev-vdW-DF2": -0.96, "optB88-vdW": -1.23, "HSE06-D3(BJ)": -1.2, "ωB97M-V": -1.08, "spread": "0.27 eV (26%)"}, "vibrations": "calculated", "desorption": {"log10_prefactor_per_second_at_250_C": 19.3, "log10_rate_constant_per_second": {"r²SCAN+rVV10": [8.1, 10.2, 11.7], "rev-vdW-DF2": [9.0, 11.0, 12.3], "optB88-vdW": [5.8, 8.4, 10.1], "HSE06-D3(BJ)": [6.1, 8.7, 10.4], "ωB97M-V": [7.6, 9.8, 11.3], "spread": [3.2, 2.6, 2.2]}}}, "fastest_reaction_by_r²SCAN+rVV10_at_250_C": {"equation": "NH₂* + OctSH → C₈H₁₇S* + NH₃", "sort": "condensation of its S–H with the face's N–H group", "lengths_at_its_top_Å": {"S–H, parting": 2.28, "H–N, forming": 1.03, "Si–S, forming": 2.82}, "reaction_energy_with_the_by_product_in_the_gas_eV": {"r²SCAN+rVV10": -0.42, "rev-vdW-DF2": -0.42, "optB88-vdW": -0.61, "HSE06-D3(BJ)": -0.62, "ωB97M-V": -0.49, "spread": "0.20 eV (48%)"}, "desorption_barrier_of_the_by_product_eV": {"r²SCAN+rVV10": 0.53, "rev-vdW-DF2": 0.5, "optB88-vdW": 0.55, "HSE06-D3(BJ)": 0.54, "ωB97M-V": 0.53, "spread": "0.05 eV (9%)"}, "vibrations": "calculated", "log10_prefactor_per_second_at_250_C": 11.8}, "other_reactions": [{"equation": "OctSH → C₈H₁₇S* + H*, by S–H scission, opening one of the face's Si–N bonds", "notes_on_the_results": {"doubts": ["At 250 °C its product mostly falls back."]}}]}}, "inhibitor_layers": {"TiN(100)": {"form": "a layer of C₈H₁₇S from OctSH, held by S–Ti bonds (OctSH → C₈H₁₇S* + ½ H₂)", "doubts": ["Some of these results are doubtful; see the notes after them."], "molecules_in_the_cell": 10, "molecules_per_nm2": 5.6, "height_Å": 12.3, "bonds_to_the_face": {"S–Ti": {"for_each_molecule": 2.0, "mean_Å": 2.61}}, "share_of_the_face_hidden_from_above": 1.0, "widest_opening_from_above_Å": 0.0, "widest_opening_with_one_missing_Å": 0.5, "energy_of_adding_the_first_eV": {"r²SCAN+rVV10": -1.99, "rev-vdW-DF2": -1.69, "optB88-vdW": -1.97, "spread": "0.30 eV (15%)"}, "loss_by_heat": {"equation": "2 C₈H₁₇S* → C₁₆H₃₄S* + S*", "doubts": ["Some of these results are doubtful; see the notes after them."], "reaction_energy_eV": {"r²SCAN+rVV10": 0.89, "rev-vdW-DF2": 0.84, "optB88-vdW": 0.77, "spread": "0.12 eV (13%)"}, "vibrations": "calculated and estimated", "log10_rate_of_crossing_its_top_per_molecule_per_second": {"r²SCAN+rVV10": [-9.8, -5.4, -2.3], "rev-vdW-DF2": [-8.1, -4.0, -1.2], "optB88-vdW": [-7.1, -3.2, -0.5], "spread": [2.7, 2.2, 1.8]}, "notes_on_the_results": {"doubts": ["By r²SCAN+rVV10 at 250 °C its product mostly falls back, so its rate of crossing is an upper limit on its decomposing by this path.", "A stretch of its way has no located saddle, and a higher one may lie there.", "Bonds other than its own changed too, and the energies include that.", "In 2 C₈H₁₇S* → C₁₆H₃₄S* + S* nothing was followed to the gas. Its products lie where the path ended, which may be far above their lowest places. So the molecule may decompose nearly as fast as it crosses that top."]}}, "loss_by_H₂": {"equation": "C₈H₁₇S* + H₂ → OctSH + H*", "doubts": ["Some of these results are doubtful; see the notes after them."], "note": "In r²SCAN+rVV10 its top is crossed far faster than this, and the rate is set by the escape of what leaves.", "reaction_energy_with_the_by_product_adsorbed_eV": {"r²SCAN+rVV10": 0.95, "rev-vdW-DF2": 1.01, "optB88-vdW": 0.99, "spread": "0.06 eV (6%)"}, "reaction_energy_with_the_by_product_in_the_gas_eV": {"r²SCAN+rVV10": 2.53, "rev-vdW-DF2": 2.3, "optB88-vdW": 2.72, "spread": "0.42 eV (17%)"}, "the_same_with_the_product_settled_to_a_lower_form_which_the_rates_do_not_use_eV": {"r²SCAN+rVV10": 2.25, "rev-vdW-DF2": 2.03, "optB88-vdW": 2.44, "spread": "0.41 eV (18%)"}, "vibrations": "calculated", "notes_on_the_results": {"doubts": ["A stretch of its way has no located saddle, and a higher one may lie there.", "This is of H₂'s binding. No bound state of the whole molecule was found."]}}, "notes_on_the_results": {"doubts": ["One more molecule wasn't tried, as the search stops at 20 molecules or 440 atoms, so the layer may not be full."]}}, "Si₃N₄": {"form": "a layer of C₈H₁₇S from OctSH, held by S–Si bonds, in place of some of the face's NH₂ (OctSH + NH₂* → C₈H₁₇S* + NH₃)", "molecules_in_the_cell": 4, "molecules_per_nm2": 3.4, "height_Å": 8.1, "bonds_to_the_face": {"S–Si": {"for_each_molecule": 1.0, "mean_Å": 2.15}}, "share_of_the_face_hidden_from_above": 0.98, "widest_opening_from_above_Å": 0.9, "widest_opening_with_one_missing_Å": 1.9, "face's_protons_left_in_the_cell": {"N–H": 7}, "energy_of_adding_the_first_eV": {"r²SCAN+rVV10": -0.71, "rev-vdW-DF2": -0.7, "optB88-vdW": -0.92, "HSE06-D3(BJ)": -0.94, "ωB97M-V": -0.79, "spread": "0.24 eV (34%)"}, "notes_on_the_results": {"doubts": ["By r²SCAN+rVV10 this form wouldn't be taken up in 100 s at 100 Pa and then stay for a second, between 100 and 300 °C, so the layer may not form."]}}}, "precursor_on_a_full_layer": {"TiN(100)": {"cell": "1.78 nm², with 420 atoms in the slab and its layer, 2×2 k-points and a cutoff of 540 eV", "whole_molecule": {"held_by": "no bond or hydrogen bond, going by distances", "shortest_distances_Å": {"its O to an inhibitor's H": 2.36}, "height_of_its_Ru_above_the_undisturbed_layer's_highest_heavy_atom_Å": 1.9, "bader_charge_of_the_bound_molecule_e": -0.32, "binding_energy_eV": {"r²SCAN+rVV10": -0.56, "rev-vdW-DF2": -0.42, "optB88-vdW": -0.57, "spread": "0.15 eV (27%)"}, "vibrations": "estimated", "desorption": {"log10_prefactor_per_second_at_250_C": 15.4, "log10_rate_constant_per_second": {"r²SCAN+rVV10": [10.1, 11.1, 11.8], "rev-vdW-DF2": [11.8, 12.5, 12.9], "optB88-vdW": [9.9, 11.7]}}}}, "Si₃N₄": "It wasn't calculated, since this layer isn't shown to stay at any of these temperatures, by any of the methods."}, "precursor_on_a_layer_with_one_molecule_missing": {"TiN(100)": {"cell": "1.78 nm², with 394 atoms in the slab and its layer, 2×2 k-points and a cutoff of 540 eV", "not_searched": ["No further reaction was searched, since in the learned potential the precursor reacts freely with the face itself."], "whole_molecule": {"held_by": "bonding of its O to the face's Ti", "shortest_distances_Å": {"its O to the face's Ti": 1.76}, "height_of_its_Ru_above_the_undisturbed_layer's_highest_heavy_atom_Å": -8.5, "bader_charge_of_the_bound_molecule_e": -2.07, "binding_energy_eV": {"r²SCAN+rVV10": -5.81, "rev-vdW-DF2": -4.76, "optB88-vdW": -5.21, "spread": "1.05 eV (18%)"}, "vibrations": "estimated", "desorption": {"log10_prefactor_per_second_at_250_C": 17.8, "log10_rate_constant_per_second": {"r²SCAN+rVV10": [-51.1, -37.9, -29.0], "rev-vdW-DF2": [-38.6, -27.8, -20.5], "optB88-vdW": [-44.0, -32.2, -24.2], "spread": [12.5, 10.1, 8.5]}}}, "notes_on_the_results": {"doubts": ["The search met a form of the layer that lies 0.18 eV below the one that it was given, and its energies count from that."]}}, "Si₃N₄": "It wasn't calculated, since this layer isn't shown to stay at any of these temperatures, by any of the methods."}, "comparison": {"about": "These are calculated steps on ideal slabs, and no forecast of whether or where a film grows, even where the methods agree. A rule that we built on such steps called 22 of 50 published cases of selective deposition rightly (44%), where always saying “no selectivity” gets 25. What follows comes from the same states as the rates above. The precursor's uptake is how often an empty site gains it for at least a second. Where the bound molecule stays that long, every collision is assumed to count, less any that a calculated saddle before that state turns back. Otherwise it's the collisions times the chance of its likeliest reaction that leaves its central atom there. It has a range where a product can fall back or carry that atom off, or where the whole molecule, if it ignored its neighbours, would fill most sites but leaves within a second, as the further step that uses that state up takes a second or no time. Where r²SCAN+rVV10 has a by-product leave within that second, its calculated exit is the further step, and gives no range. By our own criterion the inhibitor stays where a lone molecule takes the layer's form within 100 s at 100 Pa, and then can't return to the gas within a second. A form that loses an H to a metal, or an acidic one to a bare metallic nitride's N or a metal's adsorbed O (whose hop to the metal is assumed), stays instead unless it's over 0.2 eV uphill in free energy, with that H adsorbed or gone as H₂ at 0.1 Pa, and always where we lack the H's energy. The layer is then taken to be complete, unless heat removes one of its molecules, or takes one over the top of a scission on a metal (other than a β hydrogen's), within a second, which may only thin it, and the precursor then has no rate. Nor has it where a form that wouldn't last crosses such a top, or loses one of two fragments other than H, sooner than it returns to the gas. Otherwise, where no form stays the surface is taken to be clean, though a few molecules may still break there, and where only another form does, whose layer wasn't calculated, the precursor has no rate. A layer is full by our own cut-off on what a further molecule gains, and a missing molecule's site is as it was before the inhibitor came. Further bonds, cross-links and reactions of a molecule's leftover ligands are left out, and only a few sorts of loss were searched. A form that has given off a by-product is assumed not to return, though on a hydroxylated oxide it might, by taking a neighbouring OH's proton.", "the_inhibitor's_fate": {"TiN(100)": {"r²SCAN+rVV10": ["stays", "stays", "stays"], "rev-vdW-DF2": ["stays", "stays", "stays"], "optB88-vdW": ["stays", "stays", "stays"]}, "Si₃N₄": {"r²SCAN+rVV10": ["reacts too slowly to stay", "reacts too slowly to stay", "reacts too slowly to stay"], "rev-vdW-DF2": ["reacts too slowly to stay", "reacts too slowly to stay", "reacts too slowly to stay"], "optB88-vdW": ["reacts too slowly to stay", "reacts too slowly to stay", "reacts too slowly to stay"], "HSE06-D3(BJ)": ["reacts too slowly to stay", "reacts too slowly to stay", "reacts too slowly to stay"], "ωB97M-V": ["reacts too slowly to stay", "reacts too slowly to stay", "reacts too slowly to stay"]}}, "log10_of_the_precursor's_uptake_on_TiN(100)_over_that_on_Si₃N₄": {"without the inhibitor": {"r²SCAN+rVV10": ["7.5 to 10.4", "6.9 to 9.2", "6.4 to 8.4"], "rev-vdW-DF2": [9.5, 9.0, "7.8 to 10.1"], "optB88-vdW": [7.9, "6.7 to 8.4"]}}, "at_250_C": {"the inhibitor": "By r²SCAN+rVV10, on TiN(100) the inhibitor stays, and on Si₃N₄ it reacts too slowly to stay. On TiN(100) the layer's form lasts only if the H that it loses is carried off. On Si₃N₄ the inhibitor would react in about 10^4.3 s, so a longer dose or a slightly lower barrier would leave some of it.", "without the inhibitor": "By r²SCAN+rVV10, on TiN(100) the precursor binds by 8.8 eV and stays, and is assumed to be taken up at every collision, which is an upper limit, as any barrier on its way in is left out. On TiN(100) its bound state already has a bond far longer than in the gas, and so is partly reacted. On Si₃N₄ the precursor is taken up by reacting (RuO₄ → RuO₄*, with new covalent bonds), at about 10^-5 s⁻¹, or at about 10^-3 s⁻¹ if the product of another path (N–H* + RuO₄ → N–RuO₃(OH)*), which can fall back, is used up at once. Its calculated uptake is at least tenfold faster on TiN(100) by all 3 methods."}}, "run_times": {"about": "Measured hours of all the calculations that this pair draws on, most of which other records share. A card is a GPU.", "programs": ["dft", "dft", "PET-MAD-S 1.6.0", "dft-python", "simple-dftd3 1.7"], "r²SCAN+rVV10": {"core_hours": 4355.22}, "rev-vdW-DF2": {"core_hours": 407.4}, "optB88-vdW": {"core_hours": 425.84}, "HSE06-D3(BJ)": {"core_hours": 49.65, "card_hours": 0.08}, "ωB97M-V": {"core_hours": 126.93, "card_hours": 0.03}, "searches, and other runs": {"core_hours": 1503.94, "card_hours": 0.32}}}